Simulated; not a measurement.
{"material": "amorphous SiO₂/largely crystalline HfO₂ with an oxide layer of 75% Na and 25% Ti", "family": "dipole layers between amorphous silica and largely crystalline hafnia", "design": {"dopant": "Ti", "codopant": "Na", "share": 75}, "added_cations_1e14_per_cm2": {"Na": 5.44, "Ti": 1.81}, "method": "Learned potentials made this structure. NEP89 quenched the two films, and PET-MAD relaxed them, and then, with every mass set to 25 u, melted the middle of the stack at 5000 K, held it at 3200 K for 4.5 ps, cooled it to 1400 K in 9 ps and then to 100 K, and relaxed it. r²SCAN at 500 eV (PAW, Γ point, dipole correction) then relaxed it for up to 12 steps, towards 0.12 eV/Å. Atoms tagged 0 stayed where the potentials put them, and those tagged 2 moved as one body. The undoped stacks' and crystalline oxides' values were calculated beforehand in the DFT code, with the same PAW files. A threshold shift is the vacuum step of a blank, which is the same stack with a layer of HfO₂, less this stack's.", "check_against_measurements": "This method missed its check: for six elements, differences between mean shifts were 0.32 V off, where 0.25 was allowed and predicting no change gives 0.44. That supports a large change's direction, and not its size. The other quantities are unchecked. No measured shift was compared for Na. Measured with Ti alone, in other stacks: about +0.25 V for 1 nm of its oxide (Maeng et al., Applied Physics Letters 96, 082905, 2010).", "limits": "There is no silicon channel, gate metal or fixed charge, and the layer was put at the interface by hand. The potentials have no explicit long-range electrostatics. PET-MAD's energies favour large dipoles more than r²SCAN's do, so it probably exaggerates differences between layers. The slab's free faces can set its gap. The melt's height is fixed by an assumed volume for each oxide, which the added thickness mostly repeats.", "note": "This is one small glass. Its step scatters from glass to glass by 0.6 to 1.2 V, depending on the layer, so only the mean of many is a prediction. A state's shares are as the DFT code divides it among the atoms, and another division would give other shares.", "zero_of_the_shifts": "The blank only adds HfO₂ to HfO₂, which should shift nothing, yet its vacuum step lies 0.26 ± 0.05 V from that of the stack with no layer, for an unknown cause. So the zero of these shifts is unsure by about that much, and those from the blank were mostly more negative than the measured ones.", "threshold_shift_of_all_cells_V": {"mean": -1.309, "standard_error": 0.075, "cells": 128, "mean_from_the_stack_with_no_layer": -1.045}, "r2SCAN": {"vacuum_step_hafnia_less_silica_eV": -0.827, "slab_gap_eV": 3.657, "highest_filled_state_shares": {"O": 0.93, "Si": 0.06, "Hf": 0.0, "Na": 0.01, "Ti": 0.0}, "lowest_empty_state_shares": {"O": 0.22, "Si": 0.01, "Hf": 0.06, "Na": 0.01, "Ti": 0.7}, "threshold_shift_V": -0.817, "largest_force_left_eV_per_angstrom": 0.089, "dopants": {"Na": {"effective_coordination_number": 4.18, "oxygen_bond_angstrom": 2.323, "share_of_its_oxygens_on_Si": 0.52, "share_of_its_oxygens_on_Hf": 0.52}, "Ti": {"effective_coordination_number": 4.23, "oxygen_bond_angstrom": 1.859, "share_of_its_oxygens_on_Si": 0.2, "share_of_its_oxygens_on_Hf": 0.8}}, "Si_O_Si_bridges": 46, "oxygens_on_one_Si": 5, "O_O_bonds": 0}, "structure_from_the_learned_potentials": {"cell_angstrom": [10.5, 10.5, 28.0], "elements": "O O O O O O Si Si Si O O O Si O Si Si Si Si O O O O O Si O O O Si O O Si O O O Si O O O Si O O Si O O O O O Si Si O Si O O O O O Si O O Si O Si O Si Si Si O O Si O O O O Hf Hf O Hf Hf O O Hf O O O Hf O O O O O O O Hf O Hf O O O O O Hf Hf O O O Hf Hf Hf O Hf O Hf O O O Hf O Hf O O O O O Hf O O O O O Hf O O Hf O Hf O O O Hf O O Hf Hf O O O O O Na Ti O Na Na Na Na O O Ti Na", "tags": "110011000000110100011000011101011011011011000001000010111000010101010111122221121222212121222121212221222112111121121212212111122212111111112212111111111111111", "positions_angstrom": [[0.703, 5.277, 11.968], [3.247, 5.356, 10.58], [2.245, 6.961, 5.979], [9.739, 0.756, 5.192], [0.957, 1.15, 11.208], [7.399, 10.08, 9.956], [4.377, 3.445, 6.76], [8.325, 4.834, 6.54], [2.793, 5.748, 6.907], [3.972, 4.904, 6.128], [1.731, 2.239, 8.83], [9.006, 8.667, 5.52], [5.071, 10.324, 12.192], [2.588, 6.773, 12.583], [6.05, 4.673, 8.768], [7.893, 9.487, 11.446], [5.438, 9.182, 6.596], [8.047, 7.608, 6.317], [8.058, 1.578, 6.963], [2.182, 3.37, 11.365], [3.587, 7.899, 10.414], [2.16, 9.079, 7.729], [0.265, 2.458, 6.769], [9.608, 6.411, 8.551], [4.755, 3.789, 8.32], [6.766, 4.007, 10.157], [1.643, 9.216, 12.012], [0.47, 10.085, 11.263], [3.973, 8.956, 5.921], [8.598, 4.573, 12.006], [6.451, 1.424, 6.84], [7.113, 2.603, 12.717], [3.342, 4.514, 13.223], [10.213, 9.863, 7.399], [9.926, 4.78, 11.08], [10.29, 3.354, 10.36], [1.187, 9.284, 5.322], [5.512, 6.103, 9.443], [4.838, 4.559, 13.842], [9.506, 5.06, 7.653], [9.534, 5.954, 10.065], [2.406, 5.052, 11.954], [5.422, 9.258, 8.239], [1.712, 4.614, 7.379], [3.032, 2.526, 6.646], [6.487, 8.022, 6.19], [5.645, 2.652, 6.128], [3.921, 6.486, 9.681], [9.346, 2.083, 6.103], [3.34, 6.514, 8.22], [2.411, 8.58, 6.193], [6.914, 4.845, 7.387], [8.029, 7.948, 11.589], [8.411, 7.38, 7.926], [0.436, 9.496, 9.799], [9.423, 10.192, 11.809], [1.24, 2.554, 10.369], [0.404, 7.352, 8.322], [8.251, 6.157, 5.603], [1.647, 2.975, 7.401], [6.047, 0.08, 6.037], [2.944, 8.187, 11.91], [5.942, 1.275, 8.373], [7.05, 3.921, 11.821], [10.173, 9.781, 5.778], [5.933, 10.41, 9.304], [8.738, 3.546, 5.619], [4.904, 0.04, 10.565], [0.667, 8.96, 8.343], [5.91, 4.871, 12.587], [4.26, 8.895, 12.635], [4.29, 0.95, 13.02], [7.191, 6.319, 17.5], [2.126, 4.403, 21.276], [9.123, 4.397, 21.282], [0.374, 0.262, 20.984], [0.38, 6.986, 22.377], [7.535, 8.058, 18.618], [5.646, 8.87, 19.018], [7.378, 5.512, 20.997], [9.19, 0.137, 17.491], [7.378, 0.263, 20.991], [5.629, 5.843, 22.808], [0.359, 2.983, 20.793], [3.876, 1.734, 22.377], [9.086, 4.612, 15.619], [2.124, 0.594, 22.794], [2.5, 0.634, 15.045], [5.623, 3.031, 22.761], [0.424, 9.5, 17.136], [2.135, 8.286, 22.74], [3.894, 8.236, 20.788], [0.371, 1.735, 22.376], [0.532, 4.082, 17.215], [3.884, 6.989, 22.376], [9.026, 4.135, 18.948], [9.13, 8.284, 22.754], [5.129, 5.636, 15.021], [2.13, 5.847, 22.8], [2.118, 3.033, 22.743], [5.63, 9.648, 21.272], [0.453, 8.093, 18.64], [9.126, 0.588, 22.802], [3.879, 0.263, 20.982], [5.634, 8.285, 22.752], [7.281, 2.661, 18.594], [7.081, 2.254, 15.111], [5.629, 4.398, 21.284], [3.524, 9.265, 16.955], [3.964, 2.666, 18.61], [2.101, 4.129, 19.207], [5.517, 5.186, 17.056], [5.621, 0.588, 22.8], [6.729, 3.594, 16.695], [9.259, 6.941, 18.87], [7.374, 1.735, 22.384], [2.113, 6.897, 19.045], [9.125, 9.648, 21.275], [9.151, 1.586, 18.964], [9.133, 5.841, 22.806], [3.884, 2.984, 20.795], [7.672, 1.4, 16.949], [3.882, 5.51, 20.992], [2.161, 0.267, 17.019], [5.861, 0.657, 15.135], [5.637, 4.219, 19.015], [5.066, 3.094, 14.561], [9.117, 3.032, 22.76], [7.372, 2.981, 20.799], [2.128, 9.652, 21.268], [9.19, 9.422, 19.169], [0.376, 5.509, 20.991], [3.731, 8.225, 18.65], [2.114, 9.446, 19.139], [0.397, 2.679, 18.701], [0.524, 6.587, 17.078], [2.134, 1.61, 18.664], [7.796, 9.207, 17.069], [2.191, 5.423, 17.689], [3.946, 1.491, 16.874], [0.374, 8.234, 20.791], [7.382, 6.988, 22.383], [9.286, 5.458, 17.438], [7.384, 8.233, 20.794], [5.655, 1.61, 18.926], [8.979, 1.942, 14.709], [0.23, 1.559, 16.856], [3.708, 4.109, 17.152], [5.757, 10.463, 17.291], [10.24, 3.063, 15.532], [4.032, 6.614, 17.421], [10.064, 5.702, 13.909], [9.245, 1.903, 12.499], [6.165, 6.96, 11.664], [4.126, 7.857, 15.135], [6.678, 10.095, 12.442], [0.809, 3.4, 14.284], [4.22, 1.37, 14.938], [2.12, 1.929, 13.122]]}, "structure_after_r2SCAN": {"cell_angstrom": [10.5, 10.5, 28.0], "elements": "O O O O O O Si Si Si O O O Si O Si Si Si Si O O O O O Si O O O Si O O Si O O O Si O O O Si O O Si O O O O O Si Si O Si O O O O O Si O O Si O Si O Si Si Si O O Si O O O O Hf Hf O Hf Hf O O Hf O O O Hf O O O O O O O Hf O Hf O O O O O Hf Hf O O O Hf Hf Hf O Hf O Hf O O O Hf O Hf O O O O O Hf O O O O O Hf O O Hf O Hf O O O Hf O O Hf Hf O O O O O Na Ti O Na Na Na Na O O Ti Na", "tags": "110011000000110100011000011101011011011011000001000010111000010101010111122221121222212121222121212221222112111121121212212111122212111111112212111111111111111", "positions_angstrom": [[0.72, 5.323, 11.945], [3.24, 5.402, 10.568], [2.245, 6.961, 5.979], [9.739, 0.756, 5.192], [0.955, 1.183, 11.159], [7.447, 10.084, 9.901], [4.377, 3.445, 6.76], [8.325, 4.834, 6.54], [2.793, 5.748, 6.907], [3.972, 4.904, 6.128], [1.731, 2.239, 8.83], [9.006, 8.667, 5.52], [5.123, 10.332, 12.118], [2.553, 6.839, 12.575], [6.05, 4.673, 8.768], [7.948, 9.489, 11.387], [5.438, 9.182, 6.596], [8.047, 7.608, 6.317], [8.058, 1.578, 6.963], [2.212, 3.407, 11.316], [3.613, 7.929, 10.402], [2.16, 9.079, 7.729], [0.265, 2.458, 6.769], [9.608, 6.411, 8.551], [4.755, 3.789, 8.32], [6.836, 3.965, 10.05], [1.683, 9.283, 11.99], [0.49, 10.117, 11.24], [3.973, 8.956, 5.921], [8.597, 4.573, 11.948], [6.451, 1.424, 6.84], [7.159, 2.568, 12.564], [3.395, 4.592, 13.168], [10.213, 9.863, 7.399], [9.94, 4.814, 11.084], [10.309, 3.396, 10.34], [1.187, 9.284, 5.322], [5.522, 6.099, 9.451], [4.92, 4.621, 13.68], [9.506, 5.06, 7.653], [9.545, 5.978, 10.063], [2.407, 5.068, 11.932], [5.422, 9.258, 8.239], [1.712, 4.614, 7.379], [3.032, 2.526, 6.646], [6.487, 8.022, 6.19], [5.645, 2.652, 6.128], [3.938, 6.511, 9.675], [9.346, 2.083, 6.103], [3.34, 6.514, 8.22], [2.411, 8.58, 6.193], [6.914, 4.845, 7.387], [8.145, 7.954, 11.522], [8.411, 7.38, 7.926], [0.444, 9.496, 9.794], [9.449, 10.221, 11.786], [1.25, 2.593, 10.35], [0.404, 7.352, 8.322], [8.251, 6.157, 5.603], [1.647, 2.975, 7.401], [6.047, 0.08, 6.037], [2.968, 8.23, 11.893], [5.942, 1.275, 8.373], [7.09, 3.904, 11.698], [10.173, 9.781, 5.778], [5.968, 10.402, 9.274], [8.738, 3.546, 5.619], [4.928, 0.002, 10.506], [0.667, 8.96, 8.343], [5.928, 4.859, 12.38], [4.288, 8.934, 12.616], [4.376, 1.042, 12.826], [7.422, 6.452, 17.158], [2.35, 4.536, 20.918], [9.347, 4.53, 20.924], [0.598, 0.395, 20.626], [0.604, 7.12, 22.019], [7.764, 8.188, 18.254], [5.88, 8.997, 18.665], [7.601, 5.645, 20.639], [9.392, 0.269, 17.139], [7.601, 0.396, 20.633], [5.853, 5.976, 22.45], [0.583, 3.117, 20.435], [4.1, 1.867, 22.019], [9.404, 4.867, 15.21], [2.348, 0.727, 22.436], [2.654, 0.694, 14.822], [5.847, 3.164, 22.403], [0.619, 9.611, 16.779], [2.358, 8.42, 22.382], [4.117, 8.369, 20.43], [0.595, 1.868, 22.018], [0.75, 4.219, 16.869], [4.108, 7.122, 22.018], [9.256, 4.256, 18.59], [9.354, 8.417, 22.396], [5.305, 5.761, 14.754], [2.354, 5.98, 22.442], [2.342, 3.166, 22.385], [5.854, 9.782, 20.914], [0.667, 8.209, 18.277], [9.35, 0.722, 22.444], [4.103, 0.396, 20.624], [5.858, 8.418, 22.394], [7.498, 2.772, 18.274], [7.228, 2.32, 14.844], [5.853, 4.531, 20.926], [3.745, 9.372, 16.625], [4.146, 2.798, 18.3], [2.328, 4.27, 18.848], [5.765, 5.296, 16.766], [5.845, 0.722, 22.442], [7.043, 3.75, 16.363], [9.491, 7.062, 18.513], [7.598, 1.868, 22.026], [2.326, 7.026, 18.677], [9.349, 9.781, 20.917], [9.353, 1.701, 18.634], [9.356, 5.974, 22.448], [4.108, 3.117, 20.437], [7.807, 1.462, 16.664], [4.105, 5.644, 20.634], [2.337, 0.354, 16.787], [6.0, 0.72, 14.868], [5.864, 4.361, 18.676], [5.2, 3.178, 14.398], [9.341, 3.165, 22.402], [7.596, 3.115, 20.441], [2.352, 9.786, 20.91], [9.402, 9.551, 18.808], [0.6, 5.642, 20.633], [3.966, 8.34, 18.303], [2.332, 9.579, 18.769], [0.582, 2.816, 18.355], [0.748, 6.729, 16.696], [2.315, 1.744, 18.379], [8.055, 9.29, 16.684], [2.422, 5.552, 17.332], [4.127, 1.579, 16.632], [0.598, 8.367, 20.433], [7.606, 7.122, 22.025], [9.498, 5.594, 17.08], [7.607, 8.366, 20.436], [5.853, 1.764, 18.62], [9.141, 2.093, 14.46], [0.421, 1.692, 16.542], [3.938, 4.222, 16.821], [5.962, 10.567, 16.999], [10.442, 3.234, 15.197], [4.296, 6.722, 17.129], [10.408, 6.421, 13.834], [9.332, 1.977, 12.278], [6.267, 6.99, 11.678], [4.356, 7.97, 14.896], [6.715, 10.048, 12.369], [1.056, 3.381, 13.968], [4.356, 1.443, 14.742], [2.246, 1.827, 12.938]]}, "run_times": ["melt and quench of 2 cells with the learned potential PET-MAD, 64 runs (159 atoms): 2,550 to 6,234 s each on 4 vCPUs (AMD EPYC, Intel Xeon).", "r²SCAN relaxation, 128 runs (159 atoms): 99 to 938 s each on 16 vCPUs (AMD EPYC, Intel Xeon).", "HSE06 single point, 4 runs (159 atoms): 542 to 815 s each on 16 vCPUs (AMD EPYC, Intel Xeon)."]}